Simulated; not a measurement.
{"formula": "In7GeIrO8", "space_group": "F-43m", "property": "relaxed structure and formation energy", "method": {"name": "r²SCAN", "program": "dft", "known_error": "On oxides and halides in our tests, it missed measured formation enthalpies by 0.07 eV per atom and volumes by 1% on average. Its competing phases and elements may have used any of our builds. Put on one zero, their energies agreed within 0.13 meV per atom in nine of ten, but about one magnetic run in fifty ended in another state."}, "notes": ["A learned potential took the relaxation's first steps, and DFT finished it. No distortion of lower symmetry was looked for, except any that an order of spins or orbitals brings, so the crystal may be unstable against one.", "The values with spin–orbit coupling rest on a further run, with no atom moved. All the others leave it out.", "The hull is built from a list of measured and predicted phases of these elements, in the same method. Most of those were relaxed by a learned potential and then loosely by DFT, which in a few left the potential's cell as it was.", "In our tests the cohesive energies of 22 transition metals missed by 0.4 eV per atom on average, and a compound carries its elements' errors in proportion.", "A label such as In1 counts that element's sites, in the structure's order.", "Our list of phases has no other structure of this formula, so none was compared.", "The gap of an oxide of Zn, Cd, In or tetravalent Sn in r²SCAN is often half the real one."], "values": {"formation_energy_eV_per_atom": -1.532, "energy_above_hull_meV_per_atom": 0, "cohesive_energy_eV_per_atom": 4.5, "band_gap_eV": 0.81, "gap_is_direct": false, "least_direct_gap_eV": 0.85, "density_g_per_cm3": 7.57, "volume_Å3_per_atom": 15.43, "magnetic_order": "none", "formation_energy_with_spin_orbit_eV_per_atom": -1.527, "band_gap_with_spin_orbit_eV": 0.71, "least_direct_gap_with_spin_orbit_eV": 0.76, "dimensions_of_bonding": 3, "is_polar": false, "nearest_neighbours_Å": {"Ge–O": 1.78, "In–O": 2.12, "In–Ir": 2.55}, "neighbours": {"In1": "4 O at 2.12 Å [InO₄ tetrahedron]", "In2": "4 O (2 at 2.22 and 2 at 2.37 Å) and 1 Ir at 2.55 Å [InO₄, all to one side, with angles of 76, 114 and 129°]", "Ge": "4 O at 1.78 Å [GeO₄ tetrahedron]", "Ir": "6 In at 2.55 Å [octahedron]", "O1": "1 Ge at 1.78 Å and 3 In at 2.37 Å", "O2": "4 In (1 at 2.12 and 3 at 2.22 Å)"}, "shortest_distances_of_other_pairs_Å": {"In–In": 3.58, "In–Ge": 3.59}, "lowest_mixture_of_other_formulas": [{"formula": "In2O3", "space_group": "Ia-3", "share_of_atoms": 0.784, "formation_energy_eV_per_atom": -1.851, "structure_is_from": "the Materials Project"}, {"formula": "IrIn3", "space_group": "Pnma", "share_of_atoms": 0.131, "formation_energy_eV_per_atom": -0.269, "structure_is_from": "the Materials Project"}, {"formula": "Ir4Ge5", "space_group": "P-4c2", "share_of_atoms": 0.059, "formation_energy_eV_per_atom": -0.355, "structure_is_from": "the Materials Project"}, {"formula": "Ge", "share_of_atoms": 0.026}], "energy_above_that_mixture_meV_per_atom": -25}, "structure": {"cell": {"a": 10.162}, "sites": [["In", "4a", 0, 0, 0], ["In", "24g", 0.5007, 0.25, 0.25], ["Ge", "4b", 0.5, 0.5, 0.5], ["Ir", "4c", 0.25, 0.25, 0.25], ["O", "16e", 0.6011, 0.6011, 0.6011], ["O", "16e", 0.8796, 0.8796, 0.8796]], "relaxed_in": "r²SCAN", "before_relaxation": {"source": "a calculated one from the Materials Project", "space_group": "F-43m", "cell": {"a": 10.306}, "sites": [["In", "4a", 0, 0, 0], ["In", "24g", 0.5, 0.25, 0.25], ["Ge", "4b", 0.5, 0.5, 0.5], ["Ir", "4c", 0.25, 0.25, 0.25], ["O", "16e", 0.601, 0.601, 0.601], ["O", "16e", 0.8797, 0.8797, 0.8797]]}}, "notes_on_the_results": {"notes": ["Through its 4 O, In1 shares corners with 12 In (In–O–In 112°). Through its 4 O, In2 shares edges with 4 In, and corners with 2 In (In–O–In 112°) and 2 Ge. Through its 4 O, Ge shares corners with 12 In. That count leaves out Ir.", "The formation energy is relative to tetragonal In, diamond Ge, fcc Ir and O₂ molecules.", "The relaxed crystal is itself among the listed phases, one from the Materials Project, and the Materials Project or the COD lists a sample in its space group.", "No moments survive from a start with parallel spins.", "The band gap is indirect, from L to Γ. The least direct gap lies at Γ."]}, "run_times": {"relaxation_and_ground_state": ["r²SCAN single point, 3 runs (17 atoms): from 5 s (4×4×4 k-mesh) to 10 s (4×4×4 k-mesh, spin-polarised) on 4 vCPUs (AMD EPYC), summing to 24 s.", "r²SCAN relaxation (17 atoms, 4×4×4 k-mesh, 4 steps): 8 s on 4 vCPUs (AMD EPYC).", "r²SCAN single point with band energies, 2 runs (17 atoms, 5×5×5 k-mesh): 11 s (bands at 17 k-points) and 14 s (bands at 32 k-points) on 4 vCPUs (AMD EPYC).", "r²SCAN+SOC single point with band energies (17 atoms, 4×4×4 k-mesh, bands at 7 k-points): 9 s on 16 vCPUs (AMD EPYC).", "Together these used 6.2 vCPU-minutes."]}}